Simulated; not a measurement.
{"formula": "MgMnV2O6", "space_group": "Cm", "property": "orbital make-up of the electronic states", "method": {"name": "r²SCAN+U (U = 1.7 eV on Mn and 1 eV on V), with Löwdin's projections of the states", "program": "our DFT code", "known_error": "In our tests on eleven compounds of Cr to Ni, VASP's U, which acts on other orbitals than our DFT code's, gave the d states 1 to 9 points more of the valence edge, in one made the lowest empty state another band's, and moved the d states' centre up by up to 0.4 eV and the anion's p down by up to 0.6 in the five where those were compared, while another choice of orbitals often changes a share by 10 to 60% of itself."}, "notes": ["Our DFT code projects the states on free atoms' orbitals, made orthogonal by Löwdin's method, and our own script averages over energy, so counts and shares are approximate.", "A shell's centre is the mean energy of the middle 80% of its filled states, over all its element's atoms, and its marks are the means around their 10% and 90% points. Its count includes its share of the bonds, so a formally empty shell has one too.", "What a shell has below the lowest energy that is counted, as in the 2s bands of N, O and F, is left out, so its count can be short.", "Energies are from the valence-band top, and states are counted down to −12 eV. A shell may have gaps between its marks, so its centre is a mean and needn't be a level. Weight in a distant band can pull a mark far out, and the centre too.", "The U lowers the filled states of the shell that it acts on and raises the empty ones, so these figures depend on its size.", "The shares of the highest filled and the lowest empty state are means over any states that are degenerate with them. Those within 0.3 eV can differ, since a flatter band nearby can outweigh that state.", "The rest of the states lies in shells that aren't named, such as most elements' outer s, or in no orbital, as between the atoms. Most metals' empty p shells aren't projected on, so their neighbours' counts and shares take in part of that weight.", "The remaining notes are on the crystal's structure and ground state.", "In our tests on oxides, the gap in r²SCAN with a U missed measured ones by 0.5 eV on average, and was about as often too wide as too narrow.", "r²SCAN+U can choose the wrong magnetic order, or give one to a crystal that really has none."], "caution": "The crystal's structure or ground state is in some doubt; see the notes after the results.", "values": {"filled_shells": {"Mn 3d": {"electrons_per_atom": 5.2, "centre_eV": -2.66, "lower_mark_eV": -5.3, "upper_mark_eV": -0.5}, "V 3d": {"electrons_per_atom": 2.9, "centre_eV": -3.58, "lower_mark_eV": -6.0, "upper_mark_eV": -0.2}, "O 2p": {"electrons_per_atom": 5.1, "centre_eV": -3.99, "lower_mark_eV": -5.9, "upper_mark_eV": -2.0}}, "shares_within_0.3_eV_of_the_valence_band_top_percent": {"V 3d": 41, "O 2p": 32, "Mn 3d": 24, "the rest": 3}, "shares_within_0.3_eV_of_the_conduction_band_bottom_percent": {"V 3d": 75, "O 2p": 18, "Mn 3d": 1, "the rest": 5}, "shares_of_the_highest_filled_state_percent": {"Mn 3d": 49, "O 2p": 43, "V 3d": 4, "the rest": 3}, "shares_of_the_lowest_empty_state_percent": {"V 3d": 79, "O 2p": 14, "Mn 3d": 1, "the rest": 6}}, "structure": {"cell": {"a": 9.626, "b": 3.805, "c": 6.861, "beta": 88.57}, "sites": [["Mg", "2a", 0, 0, 0], ["Mn", "2a", 0.3959, 0, 0.297], ["V", "2a", 0.0609, 0, 0.5507], ["V", "2a", 0.3392, 0, 0.7582], ["O", "2a", 0.1671, 0, 0.832], ["O", "2a", 0.2351, 0, 0.4854], ["O", "2a", 0.4311, 0, 0.9991], ["O", "2a", 0.5095, 0, 0.5706], ["O", "2a", 0.893, 0, 0.7391], ["O", "2a", 0.9829, 0, 0.2965]], "relaxed_in": "r²SCAN+U (U = 1.7 eV on Mn and 1 eV on V)", "starting_structure": "a calculated one from the Materials Project"}, "ground_state": {"method": "r²SCAN+U", "program": "our DFT code", "energy_above_hull_meV_per_atom": 82, "magnetic_order": "antiferromagnetic"}, "notes_on_the_results": {"notes": ["The remaining notes are on the crystal's structure and ground state.", "Another structure of this formula, one from the Materials Project in space group Cm too but with its atoms arranged differently, lies 26 meV per atom below the crystal.", "The electrons with a U may settle in several states, and this is the lowest that a search found in this cell."]}, "run_times": {"this_property": ["Our DFT code, r²SCAN+U single point with density of states (20 atoms, 80 k-points, 768-point k-mesh for the density of states, spin-polarised): 4.7 min on 16 vCPUs (AMD EPYC)."]}}